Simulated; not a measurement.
{"formula": "HgSe", "space_group": "Fm-3m", "property": "optical response and colour of a metal", "method": {"name": "r²SCAN", "program": "dft", "known_error": "In our tests on 21 metals, its reflectance near 633 nm missed the measured one by 4 percentage points in the median, but by 19 to 28 in copper, TiN and AuAl₂, and in an earlier test by 38 in VN."}, "notes": ["The spectrum is that of independent particles, without local fields or spin–orbit coupling. The free electrons' damping isn't calculated, but taken as 0.1 eV. The transitions between bands are smeared by 0.1 eV, and their lifetimes, which would smooth peaks and dips, are left out.", "A reflectance is a flat surface's at normal incidence, and the colour is that of its mirror reflection in daylight. They and ε are means over polarisations. The film is free-standing and has that mean ε, and the sunlight is AM1.5G. The sphere is far smaller than the wavelength, and a value for a range is a mean over photon energy.", "The lowest plasmon is taken as the first energy at which ε₁ rises through zero with an ε₂ under 2, or under 5 if that zero is sharp. The strongest peak of energy loss can lie far higher. Over 8 eV ε₁ often grazes zero, so the plasmon can be many eV wide, and another zero could have counted. Its energy hasn't been tested against measurement.", "The remaining notes are on the crystal's structure and ground state.", "A real form can lie above another if it is made at high pressure or temperature. DFT can also misrank two forms, as r²SCAN puts rutile above anatase, and hcp Co above bcc."], "structure": {"cell": {"a": 5.738}, "sites": [["Hg", "4a", 0, 0, 0], ["Se", "4b", 0.5, 0.5, 0.5]], "relaxed_in": "r²SCAN", "starting_structure": "a calculated one from the Materials Project"}, "values": {"unscreened_plasma_energy_of_free_electrons_eV": 5.17, "lowest_plasmon_eV": 10.19, "interband_onset_eV": null, "reflectance_percent": {"450 nm": 52, "550 nm": 46, "633 nm": 39, "650 nm": 36}, "permittivity_at_633_nm": {"ε1": 17, "ε2": 6.1}, "interband_ε2": {"0.5 eV": 1.6, "0.75 eV": 0.33, "1 eV": 0.46, "1.25 eV": 2.4, "1.5 eV": 2.7, "2 eV": 7.3, "3 eV": 26, "5 eV": 5.0}, "colour_CIELAB": {"L*": 73, "a*": -2, "b*": -8, "C*": 8}, "sunlight_absorbed_by_an_opaque_piece_percent": 51, "daylight_through_a_10_nm_film_percent": 27, "absorption_of_a_small_sphere_in_water_um2_per_um3": {"400 to 700 nm": 7.0, "700 to 1350 nm": 12}, "mean_interband_ε2_from_800_to_2500_nm": 1.4}, "ground_state": {"method": "r²SCAN", "program": "dft", "energy_above_hull_meV_per_atom": 144, "magnetic_order": "none"}, "notes_on_the_results": {"notes": ["The mean ε₁ first rises through zero at 1.29 eV, but with an ε₂ of 3.7 that is too damped to count as a plasmon. With such a loss a zero counts only if its width is under a fifth of its energy, and this one's is 0.30 eV, which depends on the assumed damping. The lowest zero that is sharp, or has little loss, is the plasmon at 10.19 eV.", "Up to 8 eV, the mean ε₂ of the transitions between bands has local peaks of 27 at 3.1 eV and 3.4 at 6.6 eV. It is already over 1 at 0.3 eV, the lowest energy that is looked at, so no onset is given. But it falls under 1 higher up. Counting only energies below 5 eV, it stays there longest from 0.56 eV, and that stretch ends at 1.07 eV. A clear window, in which it stays under 1 just above the plasmon, is looked for only where the plasmon lies under 5 eV.", "Between 0.5 and 5 eV, a small sphere of it in water absorbs with its most prominent peak at 1.17 eV, where its cross-section for each volume is 34 μm² per μm³ and ε is −3.4 + 3.6i. By 5 eV that cross-section has risen further, to 105. The sphere's plasmon needs ε₁ near −3.5 and a small ε₂.", "The remaining notes are on the crystal's structure and ground state.", "The crystal lies 144 meV per atom above another structure of this formula, one from the Materials Project in space group P3_221."]}, "run_times": {"this_property": ["r²SCAN single point with independent-particle optics (2 atoms, 11×11×11 k-mesh, 15 empty bands): 45 s on 4 vCPUs (Intel Xeon)."]}}